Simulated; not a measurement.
{"formula": "FeRuAl2", "space_group": "P4/mmm", "property": "plasma frequency and Fermi velocity", "method": {"name": "r²SCAN", "program": "The DFT code and BoltzTraP2 26.3.1", "known_error": "In our tests on 28 metals, its plasma frequencies missed the measured ones by 13% in the median and were mostly too high, most of all in the magnets Fe and FeSn, at 1.7 and 2.6 times the measured."}, "notes": ["BoltzTraP2 interpolated the bands from 350 irreducible k-points. The sums over the Fermi surface are at 300 K, without spin–orbit coupling, averaged over magnetic domains. The plasma frequency is Drude's, unscreened. All electrons are taken to have one mean free path λ, which isn't calculated. Correlations that make electrons heavier are left out.", "These are the figures of the magnetic order that is given, and can change much with that order.", "The remaining notes are on the crystal's structure and ground state.", "r²SCAN puts the magnetic metals Cr, Fe and Co too low in energy beside many of their compounds, so one that has been made can seem unstable, most of all where that element is among its competing phases.", "r²SCAN can give a metal moments that are too large, or that the real one lacks, and can choose the wrong order."], "caution": "The crystal's structure or ground state is in some doubt; see the notes after the results.", "values": {"plasma_frequency_eV": 3.25, "rms_fermi_velocity_1e5_m_per_s": 3.48, "resistivity_times_mean_free_path_1e-16_ohm_m2": 18.2, "lowest_plasma_frequency_eV": 2.97, "highest_plasma_frequency_eV": 3.76, "resistivity_times_mean_free_path_along_best_axis_1e-16_ohm_m2": 12.6, "resistivity_times_mean_free_path_along_worst_axis_1e-16_ohm_m2": 23.5}, "structure": {"cell": {"a": 4.193, "c": 2.931}, "sites": [["Fe", "1a", 0, 0, 0], ["Ru", "1c", 0.5, 0.5, 0], ["Al", "2e", 0, 0.5, 0.5]], "relaxed_in": "r²SCAN", "starting_structure": "a calculated one from the Alexandria database"}, "ground_state": {"method": "r²SCAN", "program": "dft", "energy_above_hull_meV_per_atom": 109, "magnetic_order": "antiferromagnetic"}, "notes_on_the_results": {"notes": ["The plasma frequency is 2.97 eV in the ab plane and 3.76 along c, with a root mean square of 3.25. On their own k-mesh, these sums have 0.43 states per eV and atom at the Fermi level.", "The resistivity times λ is 23.5 × 10⁻¹⁶ Ω m² in the ab plane and 12.6 along c, with a harmonic mean of 18.2.", "The remaining notes are on the crystal's structure and ground state.", "In its magnetic order, a distortion strains the crystal by up to 0.3%, which is averaged out in the structure that is given."]}, "run_times": {"this_property": ["r²SCAN single point with band energies, 3 runs (8 atoms, 840 k-points, spin-polarised): from 13 s (bands at 350 k-points) to 14 s (bands at 320 k-points) on 16 vCPUs (AMD EPYC), summing to 41 s.", "BoltzTraP2, band interpolation and Boltzmann transport, 2 runs (8 atoms, 12 bands): 6 s (138 irreducible k-points) and 7 s (350 irreducible k-points) on 4 vCPUs (AMD EPYC).", "Together these used 12 vCPU-minutes."]}}